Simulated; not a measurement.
{"formula": "CeCr2B6", "space_group": "Immm", "property": "optical response and colour of a metal", "method": {"name": "r²SCAN", "program": "dft", "known_error": "In our tests on 21 metals, its reflectance near 633 nm missed the measured one by 4 percentage points in the median, but by 19 to 28 in copper, TiN and AuAl₂, and in an earlier test by 38 in VN."}, "notes": ["The spectrum is that of independent particles, without local fields or spin–orbit coupling. The free electrons' damping isn't calculated, but taken as 0.1 eV. The transitions between bands are smeared by 0.1 eV, and their lifetimes, which would smooth peaks and dips, are left out.", "A reflectance is a flat surface's at normal incidence, and the colour is that of its mirror reflection in daylight. They and ε are means over polarisations. The film is free-standing and has that mean ε, and the sunlight is AM1.5G. The sphere is far smaller than the wavelength, and a value for a range is a mean over photon energy.", "Correlation, which makes the electrons of a narrow f band heavier, is left out, so the real plasma energies are probably lower. r²SCAN misplaces the f levels of Ce, so the transitions from or to them are unreliable.", "The lowest plasmon is taken as the first energy at which ε₁ rises through zero with an ε₂ under 2, or under 5 if that zero is sharp. The strongest peak of energy loss can lie far higher. Over 8 eV ε₁ often grazes zero, so the plasmon can be many eV wide, and another zero could have counted. Its energy hasn't been tested against measurement.", "The remaining notes are on the crystal's structure and ground state.", "r²SCAN leaves the 4f electron of trivalent Ce at the Fermi level, which can make an insulator a metal. A partly filled 4f shell has several states in r²SCAN, and a calculation can end in one that is up to 0.1 eV per atom above the lowest."], "structure": {"cell": {"a": 3.061, "b": 6.516, "c": 8.306}, "sites": [["Ce", "2a", 0, 0, 0], ["Cr", "4j", 0.5, 0, 0.3454], ["B", "4h", 0, 0.1418, 0.5], ["B", "8l", 0, 0.2367, 0.3034]], "relaxed_in": "r²SCAN", "starting_structure": "a calculated one from the Materials Project"}, "values": {"unscreened_plasma_energy_of_free_electrons_eV": 2.85, "least_unscreened_plasma_energy_over_polarisations_eV": 2.61, "polarisation_of_plasmon_and_onset": "along a", "lowest_plasmon_eV": 21.75, "interband_onset_eV": null, "reflectance_percent": {"450 nm": 45, "550 nm": 52, "633 nm": 52, "650 nm": 53}, "permittivity_at_633_nm": {"ε1": 0.47, "ε2": 19}, "interband_ε2": {"0.5 eV": 71, "0.75 eV": 69, "1 eV": 46, "1.25 eV": 33, "1.5 eV": 28, "2 eV": 19, "3 eV": 14, "5 eV": 9.9}, "colour_CIELAB": {"L*": 77, "a*": -2, "b*": 6, "C*": 7}, "sunlight_absorbed_by_an_opaque_piece_percent": 42, "daylight_through_a_10_nm_film_percent": 25, "width_of_hyperbolic_range_eV": 0.0, "absorption_of_a_small_sphere_in_water_um2_per_um3": {"400 to 700 nm": 15, "700 to 1350 nm": 4.9}, "mean_interband_ε2_from_800_to_2500_nm": 48}, "ground_state": {"method": "r²SCAN", "program": "dft", "energy_above_hull_meV_per_atom": 0, "magnetic_order": "none"}, "notes_on_the_results": {"notes": ["The free electrons' plasma energy is 2.85 eV (3.2 along a, 2.6 along b and 2.7 along c). The plasmon is given for light polarised along a, where the crystal conducts best. That polarisation's ε₁ first rises through zero at 1.22 eV, but with an ε₂ of 31 that is too damped to count as a plasmon. The lowest zero that is sharp, or has little loss, is the plasmon at 21.75 eV.", "For light polarised along a, the ε₂ of the transitions between bands is already over 1 at 0.3 eV, the lowest energy that is looked at, so no onset is given. A clear window, in which it stays under 1 just above the plasmon, is looked for only where the plasmon lies under 5 eV.", "At 633 nm, by axis, ε is 0.95 + 20i along a, −4.6 + 21i along b and 5.1 + 16i along c. Depending on the polarisation, it reflects 53% along a, 59% along b and 45% along c, a contrast of 14 points.", "The absorption of a small sphere of it in water has no strong, clear peak between 0.5 and 5 eV, but rises to 40 μm² per μm³ by 5 eV. The sphere's plasmon needs ε₁ near −3.5 and a small ε₂.", "From 5.22 eV to 7.35 eV, ε₁ is negative for one polarisation and positive for another, and that is the widest of several such stretches. But to count as hyperbolic it has to be larger in size than ε₂ in both, and no such range is 0.05 eV wide. Within that stretch it comes nearest at 6.62 eV, where ε is −2.4 + 8.6i along a, 1.5 + 9.2i along b and 2.2 + 7.9i along c."]}, "run_times": {"this_property": ["r²SCAN single point with independent-particle optics (9 atoms, 768 k-points, 52 empty bands): 7.1 min on 4 vCPUs (AMD EPYC)."]}}